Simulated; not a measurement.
{"reaction": "[BCl2(OiPr)]2 → 2 BCl2(OiPr)", "what": "Splitting the dimer of dichloro(isopropoxy)borane, in the gas", "ligands": {"OiPr": "isopropoxo"}, "about": "Each species is calculated as one uncharged molecule in vacuum, in its lowest form found, whatever its form in a real solid, liquid or vapour. Molecules are chosen to fill series, and some have never been made.", "series": ["Splitting the dimer of MCl2(OiPr), in the gas", "Splitting the dimer of B(OiPr)Z2, in the gas", "Splitting the dimer of BCl2Z, in the gas"], "method": {"program": "The DFT code, in Gaussian basis sets, with all electrons and scalar relativity (X2C).", "structures": "Shapes, conformers and spins were searched with the learned potential OrbMol-v2. The lowest few of each spin were then relaxed in PBE0-D3(BJ), which also gave the harmonic vibrations. That used x2c-TZVPPall on C and H, and the energies' basis on other atoms.", "energies": "Single points on those structures, each with a search for lower electronic states, in x2c-TZVPPall (quadruple zeta from K on) with added diffuse functions, and with no counterpoise correction. Open shells are unrestricted, and so is a singlet where that lowers it. Each species has the spin that is lowest in ωB97M-V, which is the main method. ωB97M(2) is a double hybrid.", "CCSD(T)": "On restricted Hartree–Fock orbitals, in x2c-TZVPPall, plus MP2's change on going to x2c-QZVPPall with added diffuse functions. Hf to Hg instead have cc-pwCVTZ-PP and cc-pwCVQZ-PP, with core potentials. The valence is correlated, with any shells just under it, and the rest is frozen. It isn't extrapolated to a complete basis.", "thermal_terms": "An ideal gas at 1 bar, of rigid rotors with PBE0-D3(BJ)'s unscaled harmonic vibrations. The entropy of modes under about 100 cm⁻¹ is damped by Grimme's formula. Only one conformer counts, so entropies and free energies of floppy molecules are rough. All the methods share these terms, and the spin–orbit shift.", "charges_and_bond_orders": "Intrinsic charges and spin populations come from the DFT code's own form of intrinsic atomic orbitals, and bond orders are Wiberg–Mayer indices in similar orbitals.", "spin_orbit_coupling": "Only degenerate radicals' first-order lowering is counted, from their PBE0 orbitals, or for a free atom from the DFT code's built-in PBE atom."}, "check_against_measurements": "This reaction counts as unchecked, as the check had too few cases like it. On 20 measured enthalpies of splitting dimers (halides of Li, Na, K, Al, Ga, In, Sn and Fe, and Al2Me6), ωB97M-V is off by a mean of 5 kJ/mol (3.1%), and passes the marks that were set beforehand.", "check_of_the_search": "Of 139 random reactions that were searched again, with 2.5 times the effort and other random starts, 0 of 263 species and 2 of 32 saddles came out over 4 kJ/mol lower. The largest fall in a barrier was 41 kJ/mol (13%). The reaction enthalpies moved by a mean of 0.1 kJ/mol (0.04%). That leaves out 1 whose repeat hadn't ended.", "products_less_reactants": {"enthalpy_at_298_K_kJ_per_mol": {"ωB97M-V": 46.6, "PBE0-D3(BJ)": 39.6, "r²SCAN-D4": 31.8, "ωB97M(2)": 42.4, "CCSD(T)": 44.1}, "agreement": "The 5 values agree on its sign. They span 15 kJ/mol, or 32% of ωB97M-V's.", "its_parts_kJ_per_mol": {"ωB97M-V electronic energy": 51.7, "spin–orbit shift": 0.0, "PBE0-D3(BJ) zero-point energy": -6.8, "heating to 298 K": 1.6}, "PBE0-D3(BJ)_entropy_at_298_K_J_per_mol_K": 236, "ωB97M-V_Gibbs_energy_at_1_bar_kJ_per_mol": {"298 K": -24, "500 K": -72, "700 K": -119}, "D3(BJ)_dispersion's_part_of_PBE0's_value_kJ_per_mol": 36.2}, "ceilings_on_the_rate": {"method": "A rough ceiling, as no path was searched: the equilibrium constant, times the rate at which the two products would rejoin if every collision of hard spheres 5 Å across did so, and at most kT/h. A barrier to rejoining, a change of spin or the need to line up makes the real rate lower, perhaps by powers of ten. It's the forward rate alone, in the high-pressure limit, so a small molecule at a reactor's pressure can be far slower, and a surface far faster. The rates aren't checked against measurements, and an error of 10 kJ/mol changes one 8-fold at 300 °C. The methods share their entropies, whose error can be tenfold too, and isn't in the spread.", "200 °C": "In every method it's at the cap that kT/h sets, 10^13.0 per s, so the energies don't limit it.", "300 °C": "In every method it's at the cap that kT/h sets, 10^13.1 per s, so the energies don't limit it.", "400 °C": "In every method it's at the cap that kT/h sets, 10^13.1 per s, so the energies don't limit it."}, "species": [{"species": "[BCl2(OiPr)]2", "name": "dichloro(isopropoxy)borane dimer", "formula": "C6H14B2Cl4O2", "spin": "singlet", "starts_relaxed": {"by the learned potential": 64, "by DFT, until clearly higher": 3}, "in_PBE0-D3(BJ)": {"bonds_to_the_centre": [{"ligand": "Cl", "count": 4, "distances_Å": {"B–Cl": 1.808}, "bond_order": 1.02, "relaxed_force_constant_N_per_m": 261, "ligand's_intrinsic_charge_e": -0.18}, {"ligand": "OiPr", "count": 2, "binds": "bridging", "distances_Å": {"B–O": [1.513, 1.514]}, "sum_of_those_bonds'_orders": 1.4, "ligand's_intrinsic_charge_e": 0.02}], "angles_degrees": {"Cl–B–Cl": [114], "Cl–B–O": [112, 114], "O–B–O": [87]}, "distance_between_the_centres_Å": 2.187, "bond_order_between_the_centres": 0.03, "centre's_charge_e": {"intrinsic": 0.33, "Bader": 2.2}, "dipole_moment_D": 0.0, "highest_filled_level_eV": -8.39, "orbital_gap_eV": 8.17, "zero_point_energy_kJ_per_mol": 563.5, "entropy_at_298_K_J_per_mol_K": 539, "strongest_harmonic_infrared_bands_[cm⁻¹,km/mol]": [[875, 502], [906, 523], [969, 156], [989, 726], [1128, 143]], "atoms_Å": "B 0.000 0.000 0.000; Cl 0.367 -0.766 -1.596; Cl -0.396 1.762 -0.092; C -2.929 -1.982 1.607; C -2.149 -1.557 0.388; C -2.966 -0.709 -0.553; O -1.004 -0.764 0.836; H -3.310 -1.110 2.141; H -2.327 -2.579 2.289; H -3.776 -2.587 1.281; H -1.727 -2.421 -0.128; H -2.391 -0.392 -1.421; H -3.814 -1.300 -0.903; H -3.348 0.175 -0.039; B 0.033 -1.111 1.883; Cl 0.429 -2.874 1.975; Cl -0.334 -0.344 3.480; C 2.963 0.869 0.276; C 2.183 0.445 1.495; C 3.000 -0.404 2.435; O 1.037 -0.347 1.047; H 3.343 -0.002 -0.258; H 2.361 1.468 -0.406; H 3.810 1.474 0.601; H 1.761 1.310 2.011; H 2.425 -0.719 3.304; H 3.848 0.186 2.785; H 3.380 -1.287 1.921"}}, {"species": "BCl2(OiPr)", "name": "dichloro(isopropoxy)borane", "formula": "C3H7BCl2O", "spin": "singlet", "starts_relaxed": {"by the learned potential": 32, "by DFT, until clearly higher": 1}, "in_PBE0-D3(BJ)": {"bonds_to_the_centre": [{"ligand": "Cl", "count": 1, "distances_Å": {"B–Cl": 1.755}, "bond_order": 1.15, "relaxed_force_constant_N_per_m": 345, "ligand's_intrinsic_charge_e": -0.1}, {"ligand": "Cl", "count": 1, "distances_Å": {"B–Cl": 1.765}, "bond_order": 1.12, "relaxed_force_constant_N_per_m": 320, "ligand's_intrinsic_charge_e": -0.12}, {"ligand": "OiPr", "count": 1, "distances_Å": {"B–O": 1.329}, "bond_order": 1.22, "relaxed_force_constant_N_per_m": 697, "ligand's_intrinsic_charge_e": -0.12}], "angles_degrees": {"Cl–B–Cl": [118], "Cl–B–O": [118, 123]}, "centre's_charge_e": {"intrinsic": 0.34, "Bader": 2.18}, "dipole_moment_D": 2.76, "highest_filled_level_eV": -8.82, "orbital_gap_eV": 8.5, "zero_point_energy_kJ_per_mol": 278.4, "entropy_at_298_K_J_per_mol_K": 388, "strongest_harmonic_infrared_bands_[cm⁻¹,km/mol]": [[959, 102], [967, 280], [1364, 281], [1413, 107], [1429, 306]], "atoms_Å": "B 0.000 0.000 0.000; Cl 1.176 1.131 -0.645; Cl -0.218 -1.547 -0.822; C -0.974 -1.344 2.759; C -1.669 -0.466 1.744; C -2.677 0.471 2.364; O -0.686 0.351 1.083; H -0.450 -0.731 3.494; H -0.254 -2.005 2.275; H -1.706 -1.962 3.282; H -2.154 -1.090 0.989; H -2.195 1.113 3.103; H -3.139 1.103 1.605; H -3.462 -0.102 2.861"}}], "notes_on_the_results": {"remarks": ["The dimer is bridged by 2 OiPr."]}, "run_times": ["search over shapes, conformers and spins, with the learned potential OrbMol-v2, 2 runs (14 to 28 atoms): 78 to 398 s each on 4 vCPUs (AMD EPYC).", "PBE0-D3(BJ) relaxations and vibrations, in the DFT code (28 atoms): 420 s on 16 vCPUs (AMD EPYC).", "single points in four functionals, with PBE0's charges and bond orders, in the DFT code (28 atoms): 189 s on 16 vCPUs (AMD EPYC).", "PBE0-D3(BJ) relaxations and vibrations, in the DFT code (14 atoms): 79 s on 8 vCPUs (AMD EPYC).", "single points in four functionals, with PBE0's charges and bond orders, in the DFT code (14 atoms): 77 s on 8 vCPUs (AMD EPYC).", "CCSD(T) in a triple-zeta basis, and MP2 in a quadruple-zeta one, in the DFT code (28 atoms): 50 s on one H200.", "CCSD(T) in a triple-zeta basis, and MP2 in a quadruple-zeta one, in the DFT code (14 atoms): 97 s on 16 vCPUs (AMD EPYC)."]}